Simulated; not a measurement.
{"formula": "Ta3Nb4Mo2", "space_group": "C2/m", "property": "Bader charges", "method": {"name": "r²SCAN, with Bader's analysis of the density", "program": "our DFT code", "known_error": "In our tests on over 100 crystals, our DFT code's and VASP's mean charges of an element differed by 0.01 e in the median, and by about 0.3 e at most, in perchlorates, where our DFT code's match a calculation with all the electrons."}, "notes": ["Sites are numbered by element in the order of the structure's list, and are given only where an element's atoms differ by 0.05 e or more.", "A Bader charge is not an oxidation state: in a salt it's usually smaller, and in an alloy it also counts how the atoms share the space.", "Our own script averages the atoms' charges, and gives any maximum of the density on a bond between two like atoms of a non-metal or metalloid to those atoms.", "Electrons between the atoms, as in an electride, count as an atom's unless the density has a maximum there.", "The values leave out spin–orbit coupling."], "structure": {"cell": {"a": 13.929, "b": 3.244, "c": 7.308, "beta": 108.46}, "sites": [["Ta", "2a", 0, 0, 0], ["Ta", "4i", 0.1117, 0, 0.6784], ["Nb", "4i", 0.2192, 0, 0.3257], ["Nb", "4i", 0.4431, 0, 0.6651], ["Mo", "4i", 0.3309, 0, 0.9986]], "relaxed_in": "r²SCAN", "starting_structure": "a calculated one from the Alexandria database"}, "values": {"mean_charges_e": {"Ta": 0.13, "Nb": 0.15, "Mo": -0.51}, "charges_of_unlike_sites_e": {"Ta1": 0.21, "Ta2": 0.1, "Nb1": 0.22, "Nb2": 0.09}, "mean_basin_volumes_Å3": {"Ta": 17.6, "Nb": 16.9, "Mo": 18.1}}, "ground_state": {"method": "r²SCAN", "program": "our DFT code", "energy_above_hull_meV_per_atom": 38, "magnetic_order": "none"}, "run_times": {"this_property": ["Our DFT code, r²SCAN single point with Bader charges (9 atoms, 525 k-points): 24 s on 16 vCPUs (AMD EPYC)."]}}